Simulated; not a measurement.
{"material": "amorphous SiO₂/largely crystalline HfO₂ with an oxide layer of 75% Mg and 25% Pr", "family": "dipole layers between amorphous silica and largely crystalline hafnia", "design": {"dopant": "Mg", "codopant": "Pr", "share": 25}, "added_cations_1e14_per_cm2": {"Mg": 5.44, "Pr": 1.81}, "method": "Learned potentials made this structure. NEP89 quenched the two films, and PET-MAD relaxed them, and then, with every mass set to 25 u, melted the middle of the stack at 5000 K, held it at 3200 K for 4.5 ps, cooled it to 1400 K in 9 ps and then to 100 K, and relaxed it. r²SCAN in our DFT code at 500 eV (PAW, Γ point, dipole correction) then relaxed it for up to 12 steps, towards 0.12 eV/Å. Atoms tagged 0 stayed where the potentials put them, and those tagged 2 moved as one body. The undoped stacks' and crystalline oxides' values were calculated beforehand in our DFT code, with the same PAW files. A threshold shift is the vacuum step of a blank, which is the same stack with a layer of HfO₂, less this stack's. The learned potential is poor for open 4f shells, so it melted La in place of Pr, and only the DFT relaxation tells the two apart. There Pr is trivalent, with its 4f electrons held in the core, so their levels are left out of the gap.", "check_against_measurements": "This method missed its check: for six elements, differences between mean shifts were 0.32 V off, where 0.25 was allowed and predicting no change gives 0.44. That supports a large change's direction, and not its size. The other quantities are unchecked. No measured shift was compared for Pr.", "limits": "There is no silicon channel, gate metal or fixed charge, and the layer was put at the interface by hand. The potentials have no explicit long-range electrostatics. PET-MAD's energies favour large dipoles more than r²SCAN's do, so it probably exaggerates differences between layers. The slab's free faces can set its gap. The melt's height is fixed by an assumed volume for each oxide, which the added thickness mostly repeats.", "note": "This is one small glass. Its step scatters from glass to glass by 0.6 to 1.2 V, depending on the layer, so only the mean of many is a prediction. A state's shares are as our DFT code divides it among the atoms, and another division would give other shares.", "caution": "Some of these results are doubtful; see the notes after them.", "zero_of_the_shifts": "The blank only adds HfO₂ to HfO₂, which should shift nothing, yet its vacuum step lies 0.26 ± 0.05 V from that of the stack with no layer, for an unknown cause. So the zero of these shifts is unsure by about that much, and those from the blank were mostly more negative than the measured ones.", "threshold_shift_of_all_cells_V": {"mean": -0.412, "standard_error": 0.072, "cells": 128, "mean_from_the_stack_with_no_layer": -0.147}, "r2SCAN": {"vacuum_step_hafnia_less_silica_eV": -1.293, "slab_gap_eV": 4.312, "highest_filled_state_shares": {"O": 0.95, "Si": 0.02, "Hf": 0.01, "Pr": 0.0, "Mg": 0.01}, "lowest_empty_state_shares": {"O": 0.4, "Si": 0.0, "Hf": 0.52, "Pr": 0.07, "Mg": 0.01}, "threshold_shift_V": 0.325, "largest_force_left_eV_per_angstrom": 0.081, "dopants": {"Mg": {"effective_coordination_number": 4.27, "oxygen_bond_angstrom": 1.99, "share_of_its_oxygens_on_Si": 0.33, "share_of_its_oxygens_on_Hf": 0.71}, "Pr": {"effective_coordination_number": 3.93, "oxygen_bond_angstrom": 2.352, "share_of_its_oxygens_on_Si": 0.38, "share_of_its_oxygens_on_Hf": 0.62}}, "Si_O_Si_bridges": 41, "oxygens_on_one_Si": 14, "O_O_bonds": 0}, "structure_from_the_learned_potentials": {"cell_angstrom": [10.5, 10.5, 29.0], "elements": "O O O Si O O Si O O Si Si Si O O Si Si O Si O Si O Si Si Si O O Si O Si O O O Si Si O O Si O O Si O O Si O O O O O O O O O O Si O Si Si O O Si O O O O O O O O Si O O O O Hf Hf O O O O O O O O Hf Hf O O Hf O O O Hf O O O O Hf Hf O O O O Hf O Hf O O O Hf O Hf Hf O O O O O Hf Hf Hf O O O Hf Hf O O Hf O Hf O O O Hf O Hf O O O O Hf O Hf O O O O Pr O Mg Mg Mg O O Mg Mg O O Mg Pr O", "tags": "01101111001111000100001000001101110101111011110100001100111001111000101021211221222121121211111111222211122221221211122112212211122222112112221111111111111111111", "positions_angstrom": [[9.99, 1.163, 5.608], [6.57, 0.82, 11.227], [2.751, 5.744, 13.966], [6.334, 0.602, 7.398], [10.284, 8.479, 9.587], [6.698, 6.62, 12.072], [7.113, 7.184, 16.467], [1.142, 0.543, 11.187], [8.33, 4.993, 8.101], [7.31, 4.896, 9.365], [1.245, 2.748, 8.97], [4.188, 8.474, 10.034], [7.748, 8.952, 10.759], [1.211, 6.918, 11.115], [10.016, 8.405, 7.989], [2.273, 7.023, 7.218], [2.165, 5.665, 6.32], [7.637, 7.33, 10.955], [5.89, 4.426, 8.684], [10.462, 2.546, 6.397], [2.137, 4.033, 8.39], [7.879, 7.685, 6.175], [7.313, 4.464, 14.944], [8.198, 4.75, 6.484], [9.816, 9.944, 7.488], [5.176, 10.099, 6.846], [4.969, 8.501, 7.068], [7.59, 0.715, 6.38], [6.7, 4.954, 12.136], [7.204, 6.53, 9.625], [8.616, 7.689, 7.612], [5.297, 4.325, 12.363], [10.437, 7.898, 11.098], [10.284, 1.525, 11.04], [2.608, 6.528, 8.743], [7.508, 4.271, 10.823], [9.007, 10.452, 6.163], [9.159, 10.398, 14.785], [2.505, 4.776, 11.056], [7.601, 0.004, 10.262], [5.175, 9.192, 11.056], [3.49, 7.952, 6.624], [2.611, 1.946, 14.844], [9.167, 6.926, 11.409], [9.052, 0.762, 10.31], [5.516, 10.226, 13.372], [8.546, 9.016, 5.411], [6.722, 8.55, 15.668], [6.987, 0.029, 8.763], [0.841, 7.789, 7.267], [8.214, 6.169, 5.641], [1.482, 3.083, 6.037], [3.783, 7.131, 10.817], [5.248, 0.088, 11.846], [6.249, 7.796, 6.33], [5.566, 3.624, 7.286], [2.51, 6.212, 10.379], [0.54, 8.863, 16.522], [0.343, 2.882, 10.338], [2.477, 4.132, 6.805], [10.492, 2.224, 7.98], [7.678, 4.612, 13.369], [2.38, 1.594, 9.239], [2.92, 9.522, 9.821], [10.396, 2.108, 16.529], [5.664, 2.043, 7.598], [4.088, 3.887, 6.657], [4.992, 8.235, 8.657], [2.602, 0.501, 10.425], [6.736, 4.058, 6.237], [0.027, 8.93, 12.352], [9.41, 3.754, 6.054], [3.621, 0.366, 21.575], [8.597, 0.316, 19.391], [2.208, 5.623, 22.06], [8.434, 3.391, 15.336], [2.431, 9.03, 19.951], [8.829, 2.124, 23.54], [8.831, 9.12, 23.541], [5.063, 5.674, 19.689], [1.093, 0.373, 21.774], [6.344, 3.874, 21.775], [0.771, 9.124, 23.587], [5.046, 2.428, 16.544], [10.125, 0.372, 23.167], [8.24, 4.055, 17.933], [0.455, 3.948, 18.525], [2.209, 9.123, 22.06], [5.353, 3.336, 18.342], [8.83, 5.624, 23.542], [8.469, 0.202, 17.487], [9.125, 3.52, 19.544], [7.699, 2.116, 19.96], [2.804, 2.17, 19.598], [7.93, 5.66, 19.913], [4.6, 0.67, 17.549], [3.967, 7.345, 19.52], [3.706, 0.145, 19.235], [8.872, 7.367, 21.582], [3.579, 9.121, 23.533], [8.873, 0.368, 21.584], [0.771, 2.124, 23.588], [1.05, 8.704, 18.436], [3.212, 4.769, 17.558], [1.416, 5.6, 17.914], [6.345, 0.375, 21.774], [3.62, 3.87, 21.577], [1.092, 3.873, 21.772], [4.873, 7.373, 23.162], [7.682, 5.994, 15.504], [7.461, 9.124, 22.067], [2.207, 2.124, 22.059], [7.568, 9.082, 19.968], [6.019, 2.123, 23.588], [4.886, 9.039, 19.299], [9.925, 1.707, 12.601], [10.002, 9.274, 19.467], [4.872, 0.372, 23.16], [10.125, 3.872, 23.166], [0.038, 0.055, 13.506], [5.796, 4.122, 15.475], [1.094, 7.372, 21.774], [6.346, 7.374, 21.776], [3.826, 4.079, 19.416], [4.873, 3.873, 23.161], [6.019, 5.623, 23.589], [0.608, 5.295, 16.056], [5.427, 10.116, 15.3], [3.846, 8.871, 15.57], [7.459, 2.124, 22.066], [3.578, 2.121, 23.53], [3.58, 5.624, 23.531], [0.772, 5.622, 23.586], [10.125, 7.372, 23.166], [2.012, 0.068, 17.942], [8.743, 7.494, 19.472], [3.622, 7.369, 21.575], [2.415, 5.613, 19.914], [0.108, 6.876, 18.819], [8.87, 3.871, 21.584], [7.46, 5.624, 22.068], [6.019, 9.125, 23.588], [1.169, 2.005, 17.948], [2.624, 2.446, 16.416], [1.691, 0.572, 14.603], [10.185, 1.704, 19.357], [8.329, 7.646, 17.445], [3.956, 6.468, 15.762], [3.822, 0.861, 11.474], [9.079, 9.237, 16.365], [6.558, 4.992, 18.491], [9.697, 3.985, 16.625], [5.87, 6.54, 17.278], [2.674, 7.37, 17.834], [2.201, 9.775, 16.013], [8.517, 1.481, 15.934], [4.147, 1.42, 14.84], [2.229, 3.088, 13.765], [3.501, 4.286, 12.622], [0.786, 5.01, 13.739], [6.506, 1.282, 15.866]]}, "structure_after_r2SCAN": {"cell_angstrom": [10.5, 10.5, 29.0], "elements": "O O O Si O O Si O O Si Si Si O O Si Si O Si O Si O Si Si Si O O Si O Si O O O Si Si O O Si O O Si O O Si O O O O O O O O O O Si O Si Si O O Si O O O O O O O O Si O O O O Hf Hf O O O O O O O O Hf Hf O O Hf O O O Hf O O O O Hf Hf O O O O Hf O Hf O O O Hf O Hf Hf O O O O O Hf Hf Hf O O O Hf Hf O O Hf O Hf O O O Hf O Hf O O O O Hf O Hf O O O O Pr O Mg Mg Mg O O Mg Mg O O Mg Pr O", "tags": "01101111001111000100001000001101110101111011110100001100111001111000101021211221222121121211111111222211122221221211122112212211122222112112221111111111111111111", "positions_angstrom": [[9.99, 1.163, 5.608], [6.585, 0.816, 11.226], [3.064, 5.675, 13.888], [6.334, 0.602, 7.398], [10.314, 8.464, 9.578], [6.736, 6.572, 12.086], [7.315, 7.115, 16.441], [1.152, 0.537, 11.18], [8.33, 4.993, 8.101], [7.31, 4.896, 9.365], [1.256, 2.741, 8.966], [4.198, 8.48, 10.036], [7.757, 8.943, 10.752], [1.202, 6.82, 11.107], [10.016, 8.405, 7.989], [2.273, 7.023, 7.218], [2.165, 5.665, 6.32], [7.632, 7.323, 10.95], [5.89, 4.426, 8.684], [10.462, 2.546, 6.397], [2.137, 4.033, 8.39], [7.879, 7.685, 6.175], [7.506, 4.415, 14.885], [8.198, 4.75, 6.484], [9.816, 9.944, 7.488], [5.176, 10.099, 6.846], [4.969, 8.501, 7.068], [7.59, 0.715, 6.38], [6.824, 4.901, 12.11], [7.154, 6.526, 9.63], [8.616, 7.689, 7.612], [5.459, 4.183, 12.285], [10.456, 7.845, 11.071], [10.285, 1.522, 11.025], [2.608, 6.528, 8.743], [7.644, 4.268, 10.788], [9.007, 10.452, 6.163], [9.306, 10.305, 14.705], [2.58, 4.755, 11.055], [7.606, -0.003, 10.26], [5.193, 9.186, 11.054], [3.49, 7.952, 6.624], [2.752, 1.897, 14.711], [9.167, 6.906, 11.355], [9.064, 0.753, 10.284], [5.607, 10.154, 13.366], [8.546, 9.016, 5.411], [6.848, 8.443, 15.626], [6.987, 0.029, 8.763], [0.841, 7.789, 7.267], [8.214, 6.169, 5.641], [1.482, 3.083, 6.037], [3.779, 7.142, 10.822], [5.28, 0.072, 11.868], [6.249, 7.796, 6.33], [5.566, 3.624, 7.286], [2.542, 6.191, 10.37], [0.772, 8.739, 16.385], [0.362, 2.878, 10.338], [2.477, 4.132, 6.805], [10.492, 2.224, 7.98], [7.838, 4.599, 13.316], [2.395, 1.594, 9.245], [2.934, 9.527, 9.816], [10.57, 1.956, 16.43], [5.664, 2.043, 7.598], [4.088, 3.887, 6.657], [4.992, 8.235, 8.657], [2.627, 0.499, 10.432], [6.736, 4.058, 6.237], [0.11, 8.863, 12.32], [9.41, 3.754, 6.054], [3.937, 0.209, 21.448], [8.856, 0.168, 19.272], [2.524, 5.466, 21.933], [8.604, 3.315, 15.248], [2.722, 8.873, 19.801], [9.145, 1.967, 23.413], [9.147, 8.963, 23.414], [5.332, 5.494, 19.622], [1.409, 0.216, 21.648], [6.66, 3.717, 21.648], [1.088, 8.967, 23.46], [5.203, 2.398, 16.386], [10.441, 0.215, 23.04], [8.491, 3.91, 17.817], [0.724, 3.801, 18.402], [2.526, 8.966, 21.934], [5.606, 3.167, 18.228], [9.146, 5.467, 23.415], [8.638, 0.088, 17.379], [9.387, 3.381, 19.417], [7.968, 1.972, 19.841], [3.078, 2.006, 19.474], [8.227, 5.501, 19.789], [4.783, 0.505, 17.299], [4.274, 7.187, 19.375], [3.956, -0.001, 19.056], [9.189, 7.21, 21.456], [3.895, 8.963, 23.406], [9.189, 0.211, 21.457], [1.087, 1.967, 23.461], [1.335, 8.544, 18.285], [3.517, 4.634, 17.408], [1.698, 5.433, 17.759], [6.661, 0.218, 21.648], [3.936, 3.713, 21.45], [1.408, 3.716, 21.645], [5.189, 7.216, 23.035], [7.876, 5.924, 15.474], [7.777, 8.967, 21.941], [2.524, 1.967, 21.933], [7.866, 8.918, 19.854], [6.335, 1.966, 23.462], [5.15, 8.905, 19.128], [9.94, 1.672, 12.588], [10.281, 9.133, 19.295], [5.188, 0.215, 23.034], [10.441, 3.715, 23.039], [0.155, 0.02, 13.415], [5.972, 4.11, 15.399], [1.41, 7.215, 21.647], [6.662, 7.217, 21.65], [4.09, 3.924, 19.295], [5.189, 3.715, 23.034], [6.336, 5.465, 23.462], [0.829, 5.172, 15.941], [5.588, 10.041, 15.315], [4.011, 8.79, 15.481], [7.776, 1.967, 21.94], [3.894, 1.964, 23.404], [3.896, 5.467, 23.405], [1.089, 5.465, 23.46], [10.441, 7.215, 23.039], [2.246, -0.072, 17.806], [9.057, 7.342, 19.353], [3.938, 7.211, 21.449], [2.698, 5.462, 19.775], [0.394, 6.721, 18.666], [9.186, 3.714, 21.457], [7.776, 5.466, 21.942], [6.335, 8.968, 23.461], [1.372, 1.849, 17.823], [2.769, 2.359, 16.298], [1.84, 0.519, 14.468], [10.434, 1.549, 19.24], [8.572, 7.573, 17.357], [4.249, 6.431, 15.676], [3.841, 0.843, 11.492], [9.331, 9.149, 16.277], [6.811, 4.839, 18.402], [9.936, 3.849, 16.49], [6.101, 6.469, 17.294], [2.947, 7.206, 17.689], [2.381, 9.71, 15.851], [8.658, 1.393, 15.843], [4.303, 1.431, 14.678], [2.32, 3.039, 13.651], [3.667, 4.208, 12.551], [1.025, 5.037, 13.603], [6.668, 1.267, 15.746]]}, "notes_on_the_results": {"known_limit": "Where our DFT code holds a lanthanide's 4f shell in the core, it uses pslibrary's PAW files with an added f projector. That projector was set by agreement with VASP, so a repeat in VASP isn't wholly independent. "}, "run_times": ["melt and quench of 2 cells with the learned potential PET-MAD, 64 runs (161 atoms): 2,188 to 4,863 s each on 4 vCPUs (AMD EPYC, Intel Xeon).", "r²SCAN relaxation in our DFT code, 128 runs (161 atoms): 121 to 919 s each on 16 vCPUs (AMD EPYC, Intel Xeon).", "HSE06 single point in our DFT code, 4 runs (161 atoms): 596 to 662 s each on 16 vCPUs (AMD EPYC)."]}